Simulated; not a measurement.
{"material": "CoSn₂ on SiGe(110)", "family": "metallic compounds on silicon and germanium", "design": {"semiconductor": "SiGe", "face": "(110)", "contact": "CoSn2"}, "name": "CoSn₂ on SiGe(110)", "semiconductor": "SiGe", "semiconductor_face": "(110)", "contact": "CoSn2", "contact_structure": "relaxed from COD 1524261", "contact_space_group": "I4/mcm", "spin": "none, so any magnetic order is left out", "terminating_element": null, "segregated_element": null, "method": "Periodic cells of alternating semiconductor and contact, each with two interfaces and its own orientation of the contact, which takes the strain. The learned potential PET-MAD chose each cell's endings and arrangement. Our DFT code then relaxed all but the semiconductor's middle in r²SCAN (PAW, 480 eV). A barrier joins r²SCAN's Fermi level to the bulk's HSE06 band edges through the electrostatic potential in that middle, with spin–orbit coupling in the valence edge. It and the interface energy are means of the cell's two interfaces. The interface energy is against the bulk semiconductor and the strained contact, whose strain energy is the learned potential's, at the chemical potentials given, which are in the middle of any range that is left free, and against the pure element for any added atoms. That with no reservoir has each cell at the potentials that favour it least, of those that the two crystals allow. A relaxation has settled once its forces are under 0.12 eV/Å and the next step promises under 0.03 eV, or once they are under 0.35 eV/Å and two steps have gained under 0.03 eV.", "check_against_measurements": {"summary": "This method failed its comparison with measurements on such contacts. Against published barriers of 12 compound contacts on Si and Ge, half of them sputtered nitrides and most with one reading, it was 0.30 eV off (root mean square). The difference between two contacts was 0.36 eV off, which is worse than the 0.26 eV of predicting none, and had the right sign in only 7 of 18 pairs that differ by 0.2 eV or more. Three of the nitrides, including the worst miss, had an amorphous layer at the interface, which the calculation lacks, but it fails without them too. SiGe and interface energies are unchecked. So these values are this method's, and aren't known to be a real contact's.", "properties": {}}, "notes": ["every interface is clean and at 0 K; the search lets the outer 3 to 4 Å of each crystal mix, which for a reactive metal can take up most or all of the contact, as that may be only 11 Å thick", "the search is short and can miss the lowest arrangement, and the barriers have no image lowering or band bending", "the k-mesh is shifted to leave out the zone's centre, so states at a band's very edge aren't sampled; a negative barrier means that the Fermi level lies in the band, and its size is rough", "VASP supplied the band edges' small steps from the k-mesh to the true extrema, and the spin–orbit shift", "SiGe is an ordered crystal, which stands for the alloy with equal parts"], "electron_barrier_eV": 0.7, "hole_barrier_eV": 0.33, "hse06_band_gap_eV": 1.03, "interface_energy_J_per_m2": 0.8, "interface_energy_with_no_reservoir_J_per_m2": 0.8, "values_are": "means over the cells", "cells_without_a_result": 0, "barrier_standard_error_eV": 0.07, "barrier_standard_error_is": "from the 0.14 eV by which such a contact's cells usually scatter", "chemical_potentials_against_the_elements_eV": {"Si": 0.01, "Ge": 0.01, "Co": 0.03, "Sn": 0.03}, "cells": [{"contact_face": "(100)", "contact_strains_percent": [3.6, 2.1], "area_angstrom2": 108.7, "formula": "Co33Ge65Si65Sn48", "electron_barrier_eV": 0.7, "hole_barrier_eV": 0.33, "interface_energy_J_per_m2": 0.86, "k_mesh": [6, 2, 1], "largest_force_eV_per_angstrom": 0.052, "relaxation_settled": true, "thickest_mixed_layer_angstrom": 1.0, "contact_atoms": 81, "contact_atoms_over_3.6_angstrom_from_the_semiconductors": 43, "structure_from_the_learned_potential": {"lattice_angstrom": [[0.0, 5.545, 0.0], [-19.603, 0.0, 0.0], [-8.836, 0.516, 38.65]], "species": ["Co", "Co", "Co", "Co", "Co", "Co", "Sn", "Sn", "Sn", "Sn", "Sn", "Sn", "Sn", "Sn", "Sn", "Sn", "Sn", "Sn", "Co", "Co", "Co", "Co", "Co", "Co", "Si", "Ge", "Si", "Si", "Si", "Si", "Ge", "Ge", "Co", "Co", "Ge", "Ge", "Ge", "Si", "Si", "Ge", "Si", "Si", "Ge", "Ge", "Si", "Ge", "Si", "Si", "Ge", "Ge", "Si", "Ge", "Si", "Ge", "Si", "Ge", "Si", "Si", "Si", "Si", "Si", "Ge", "Ge", "Ge", "Ge", "Ge", "Si", "Si", "Si", "Si", "Si", "Ge", "Ge", "Ge", "Ge", "Ge", "Si", "Si", "Si", "Si", "Si", "Ge", "Ge", "Ge", "Ge", "Ge", "Si", "Si", "Si", "Si", "Si", "Ge", "Ge", "Ge", "Ge", "Ge", "Si", "Si", "Si", "Si", "Si", "Ge", "Ge", "Ge", "Ge", "Ge", "Si", "Si", "Si", "Si", "Si", "Ge", "Ge", "Ge", "Ge", "Ge", "Si", "Si", "Si", "Si", "Si", "Ge", "Ge", "Ge", "Ge", "Ge", "Ge", "Ge", "Si", "Si", "Ge", "Si", "Ge", "Si", "Si", "Ge", "Si", "Si", "Ge", "Ge", "Ge", "Si", "Ge", "Si", "Ge", "Si", "Co", "Ge", "Si", "Ge", "Ge", "Si", "Si", "Si", "Ge", "Ge", "Si", "Co", "Co", "Co", "Co", "Co", "Co", "Sn", "Sn", "Sn", "Sn", "Sn", "Sn", "Sn", "Sn", "Sn", "Sn", "Sn", "Sn", "Co", "Co", "Co", "Co", "Co", "Co", "Sn", "Sn", "Sn", "Sn", "Sn", "Sn", "Sn", "Sn", "Sn", "Sn", "Sn", "Sn", "Co", "Co", "Co", "Co", "Co", "Co", "Sn", "Sn", "Sn", "Sn", "Sn", "Sn", "Sn", "Sn", "Sn", "Sn", "Sn", "Sn"], "cartesian_positions_angstrom": [[-10.064, 0.247, -16.127], [-16.535, 0.261, -16.154], [-16.528, 3.042, -16.196], [-3.518, 0.263, -16.099], [-3.513, 3.039, -16.028], [-10.06, 3.011, -15.858], [-18.614, 1.701, -15.302], [-14.428, 4.339, -15.274], [-12.171, 1.629, -15.171], [-5.711, 1.736, -15.121], [-8.0, 4.445, -15.086], [-1.337, 4.407, -15.091], [-2.571, 1.592, -14.023], [-4.595, 4.473, -13.983], [-15.563, 1.693, -13.876], [-17.428, 4.486, -13.872], [-9.058, 1.53, -13.71], [-11.15, 4.438, -13.708], [-13.446, 0.259, -13.422], [0.003, 0.387, -13.324], [0.114, 3.069, -13.279], [-6.742, 0.307, -13.251], [-13.31, 3.004, -13.253], [-6.981, 3.125, -13.139], [-17.946, 1.719, -12.343], [-15.064, 4.586, -12.212], [-5.509, 1.759, -12.019], [-12.037, 1.312, -12.088], [-1.035, 1.761, -11.864], [-8.741, 3.891, -11.752], [-0.755, 4.467, -11.663], [-3.228, 3.917, -11.62], [-10.111, 0.215, -11.498], [-3.296, 1.569, -11.486], [-6.247, 4.464, -11.364], [-13.108, 3.301, -10.99], [-9.54, 2.054, -10.247], [-8.14, -0.028, -9.978], [-11.764, 5.116, -10.048], [-17.606, 1.224, -9.954], [-15.564, 5.464, -9.944], [-4.162, 5.509, -9.983], [-6.133, 1.45, -9.724], [-13.571, 1.239, -9.638], [-0.014, 5.455, -9.626], [-1.921, 1.355, -9.59], [-17.579, 2.677, -7.96], [-9.804, 2.746, -7.919], [-7.968, 4.263, -7.877], [-15.616, 4.084, -7.936], [-5.968, 2.909, -7.844], [-11.713, 4.143, -7.826], [-13.638, 2.707, -7.757], [-3.952, 4.239, -7.906], [-1.985, 2.85, -7.77], [-19.534, 4.066, -7.738], [-11.742, -0.009, -5.884], [-7.856, 0.026, -5.882], [-3.955, 0.028, -5.902], [0.028, 0.008, -5.864], [-15.673, -0.064, -5.931], [-13.719, 1.335, -5.825], [-9.804, 1.397, -5.906], [-5.908, 1.444, -5.909], [-1.969, 1.383, -5.872], [-17.596, 1.375, -5.914], [-9.802, 2.772, -3.921], [-5.881, 2.772, -3.921], [-1.96, 2.772, -3.921], [-17.643, 2.772, -3.921], [-13.722, 2.772, -3.921], [-11.762, 4.158, -3.921], [-7.841, 4.158, -3.921], [-3.921, 4.158, -3.921], [0.0, 4.158, -3.921], [-15.682, 4.158, -3.921], [-7.841, 0.0, -1.96], [-3.921, 0.0, -1.96], [0.0, 0.0, -1.96], [-15.682, 0.0, -1.96], [-11.762, 0.0, -1.96], [-9.802, 1.386, -1.96], [-5.881, 1.386, -1.96], [-1.96, 1.386, -1.96], [-17.643, 1.386, -1.96], [-13.722, 1.386, -1.96], [-5.881, 2.772, 0.0], [-1.96, 2.772, 0.0], [-17.643, 2.772, 0.0], [-13.722, 2.772, 0.0], [-9.802, 2.772, 0.0], [-7.841, 4.158, 0.0], [-3.921, 4.158, 0.0], [0.0, 4.158, 0.0], [-15.682, 4.158, 0.0], [-11.762, 4.158, 0.0], [-3.921, 0.0, 1.96], [0.0, 0.0, 1.96], [-15.682, 0.0, 1.96], [-11.762, 0.0, 1.96], [-7.841, 0.0, 1.96], [-5.881, 1.386, 1.96], [-1.96, 1.386, 1.96], [-17.643, 1.386, 1.96], [-13.722, 1.386, 1.96], [-9.802, 1.386, 1.96], [-1.96, 2.772, 3.921], [-17.643, 2.772, 3.921], [-13.722, 2.772, 3.921], [-9.802, 2.772, 3.921], [-5.881, 2.772, 3.921], [-3.921, 4.158, 3.921], [0.0, 4.158, 3.921], [-15.682, 4.158, 3.921], [-11.762, 4.158, 3.921], [-7.841, 4.158, 3.921], [0.016, -0.009, 5.93], [-15.703, 0.008, 5.889], [-11.768, -0.005, 5.895], [-7.867, -0.017, 5.878], [-3.904, 0.016, 5.846], [-1.929, 1.392, 5.88], [-17.659, 1.429, 5.956], [-13.724, 1.388, 5.902], [-9.814, 1.387, 5.876], [-5.895, 1.333, 5.824], [-15.682, 4.127, 7.827], [-3.939, 4.096, 7.721], [-5.881, 2.733, 7.732], [-1.954, 2.806, 7.821], [-7.823, 4.104, 7.812], [-13.689, 2.765, 7.887], [-11.753, 4.176, 7.882], [-9.804, 2.76, 7.843], [-17.694, 2.81, 7.991], [-19.633, 4.244, 7.991], [-15.719, 0.123, 9.639], [-4.037, 5.485, 9.625], [-2.132, 1.445, 9.755], [-13.687, 1.415, 9.893], [-5.906, 1.467, 9.734], [-7.689, 5.454, 9.788], [-9.686, 1.287, 9.734], [-11.694, 5.501, 9.908], [-17.698, 1.453, 10.016], [-0.124, 0.115, 10.014], [-5.678, 5.048, 11.405], [-15.434, 4.78, 11.759], [-5.405, 2.812, 11.66], [-11.626, 3.949, 11.8], [-3.346, 4.844, 11.851], [-13.813, 2.876, 11.856], [-3.079, 2.179, 11.874], [-9.775, 2.263, 11.878], [-7.853, 5.044, 12.19], [-0.451, 4.908, 12.341], [-17.228, 1.958, 12.417], [-15.652, 3.258, 13.37], [-15.783, 0.591, 13.54], [-2.098, 3.557, 13.331], [-2.334, 0.724, 13.418], [-9.113, 0.946, 13.522], [-9.216, 3.712, 13.417], [-19.683, 2.039, 13.869], [-6.91, 2.306, 13.93], [-17.851, 4.783, 14.089], [-11.29, 5.117, 14.2], [-4.911, 5.178, 14.059], [-13.533, 1.925, 14.277], [-3.616, 2.293, 15.146], [-14.506, 4.749, 15.327], [-10.284, 2.312, 15.347], [-7.952, 5.026, 15.353], [-16.752, 2.074, 15.444], [-1.314, 4.912, 15.387], [-5.762, 3.652, 16.069], [-12.393, 3.543, 16.31], [-5.832, 0.905, 16.217], [-18.855, 0.738, 16.339], [-12.345, 0.768, 16.308], [-18.828, 3.511, 16.298], [-10.187, 4.982, 17.38], [-3.63, 4.971, 17.261], [-16.706, 4.883, 17.375], [-7.978, 2.25, 17.273], [-1.422, 2.154, 17.258], [-14.516, 2.14, 17.43], [-11.25, 2.191, 18.404], [-4.673, 2.209, 18.271], [-17.784, 2.134, 18.443], [-13.452, 4.927, 18.418], [-6.888, 5.0, 18.326], [-0.369, 4.906, 18.402], [-9.063, 3.606, 19.388], [-2.51, 3.53, 19.373], [-15.64, 3.534, 19.483], [-9.054, 0.833, 19.401], [-2.541, 0.766, 19.36], [-15.614, 0.765, 19.448], [-6.878, 2.2, 20.351], [-0.402, 2.133, 20.445], [-13.455, 2.175, 20.504], [-4.674, 4.94, 20.366], [-17.779, 4.917, 20.496], [-11.236, 4.951, 20.489], [-7.954, 4.966, 21.472], [-1.402, 4.896, 21.486], [-14.552, 4.95, 21.528], [-10.151, 2.192, 21.468], [-3.636, 2.15, 21.442], [-16.766, 2.169, 21.565]]}, "structure_relaxed_in_r2scan": {"lattice_angstrom": [[0.0, 5.545, 0.0], [-19.603, 0.0, 0.0], [-8.795, 0.52, 38.603]], "species": ["Co", "Co", "Co", "Co", "Co", "Co", "Sn", "Sn", "Sn", "Sn", "Sn", "Sn", "Sn", "Sn", "Sn", "Sn", "Sn", "Sn", "Co", "Co", "Co", "Co", "Co", "Co", "Si", "Ge", "Si", "Si", "Si", "Si", "Ge", "Ge", "Co", "Co", "Ge", "Ge", "Ge", "Si", "Si", "Ge", "Si", "Si", "Ge", "Ge", "Si", "Ge", "Si", "Si", "Ge", "Ge", "Si", "Ge", "Si", "Ge", "Si", "Ge", "Si", "Si", "Si", "Si", "Si", "Ge", "Ge", "Ge", "Ge", "Ge", "Si", "Si", "Si", "Si", "Si", "Ge", "Ge", "Ge", "Ge", "Ge", "Si", "Si", "Si", "Si", "Si", "Ge", "Ge", "Ge", "Ge", "Ge", "Si", "Si", "Si", "Si", "Si", "Ge", "Ge", "Ge", "Ge", "Ge", "Si", "Si", "Si", "Si", "Si", "Ge", "Ge", "Ge", "Ge", "Ge", "Si", "Si", "Si", "Si", "Si", "Ge", "Ge", "Ge", "Ge", "Ge", "Si", "Si", "Si", "Si", "Si", "Ge", "Ge", "Ge", "Ge", "Ge", "Ge", "Ge", "Si", "Si", "Ge", "Si", "Ge", "Si", "Si", "Ge", "Si", "Si", "Ge", "Ge", "Ge", "Si", "Ge", "Si", "Ge", "Si", "Co", "Ge", "Si", "Ge", "Ge", "Si", "Si", "Si", "Ge", "Ge", "Si", "Co", "Co", "Co", "Co", "Co", "Co", "Sn", "Sn", "Sn", "Sn", "Sn", "Sn", "Sn", "Sn", "Sn", "Sn", "Sn", "Sn", "Co", "Co", "Co", "Co", "Co", "Co", "Sn", "Sn", "Sn", "Sn", "Sn", "Sn", "Sn", "Sn", "Sn", "Sn", "Sn", "Sn", "Co", "Co", "Co", "Co", "Co", "Co", "Sn", "Sn", "Sn", "Sn", "Sn", "Sn", "Sn", "Sn", "Sn", "Sn", "Sn", "Sn"], "cartesian_positions_angstrom": [[-10.09, 0.264, -16.126], [-16.557, 0.252, -16.132], [-16.56, 3.027, -16.18], [-3.566, 0.269, -16.077], [-3.538, 3.053, -15.984], [-10.094, 3.022, -15.819], [-18.655, 1.667, -15.27], [-14.465, 4.332, -15.234], [-12.212, 1.635, -15.144], [-5.741, 1.723, -15.112], [-8.018, 4.465, -15.101], [-1.347, 4.414, -15.074], [-2.631, 1.595, -14.008], [-4.624, 4.477, -13.965], [-15.594, 1.659, -13.832], [-17.478, 4.452, -13.9], [-9.094, 1.509, -13.716], [-11.182, 4.467, -13.746], [-13.464, 0.237, -13.374], [-0.016, 0.362, -13.278], [0.077, 3.026, -13.241], [-6.787, 0.269, -13.231], [-13.344, 2.984, -13.202], [-7.05, 3.107, -13.159], [-17.951, 1.687, -12.34], [-15.099, 4.553, -12.194], [-5.546, 1.754, -12.113], [-12.05, 1.31, -12.074], [-1.107, 1.73, -11.867], [-8.772, 3.902, -11.749], [-0.778, 4.444, -11.636], [-3.232, 3.975, -11.649], [-10.104, 0.227, -11.502], [-3.389, 1.619, -11.444], [-6.237, 4.38, -11.354], [-13.102, 3.344, -10.97], [-9.536, 2.078, -10.238], [-8.158, 0.006, -9.993], [-11.756, 5.15, -10.047], [-17.63, 1.24, -9.937], [-15.576, 5.494, -9.924], [-4.065, 5.472, -9.894], [-6.036, 1.434, -9.773], [-13.565, 1.262, -9.644], [-0.018, 5.425, -9.613], [-1.941, 1.325, -9.563], [-17.579, 2.682, -7.944], [-9.797, 2.762, -7.9], [-7.942, 4.274, -7.89], [-15.616, 4.097, -7.93], [-5.946, 2.882, -7.858], [-11.71, 4.168, -7.82], [-13.638, 2.726, -7.748], [-3.928, 4.195, -7.85], [-1.954, 2.829, -7.752], [-19.527, 4.066, -7.711], [-11.737, 0.006, -5.872], [-7.85, 0.023, -5.878], [-3.949, 0.031, -5.883], [0.04, 0.007, -5.851], [-15.667, -0.058, -5.925], [-13.718, 1.344, -5.823], [-9.792, 1.399, -5.903], [-5.909, 1.437, -5.906], [-1.96, 1.367, -5.858], [-17.592, 1.376, -5.909], [-9.802, 2.772, -3.921], [-5.881, 2.772, -3.921], [-1.96, 2.772, -3.921], [-17.643, 2.772, -3.921], [-13.722, 2.772, -3.921], [-11.762, 4.158, -3.921], [-7.841, 4.158, -3.921], [-3.921, 4.158, -3.921], [0.0, 4.158, -3.921], [-15.682, 4.158, -3.921], [-7.841, 0.0, -1.96], [-3.921, 0.0, -1.96], [0.0, 0.0, -1.96], [-15.682, 0.0, -1.96], [-11.762, 0.0, -1.96], [-9.802, 1.386, -1.96], [-5.881, 1.386, -1.96], [-1.96, 1.386, -1.96], [-17.643, 1.386, -1.96], [-13.722, 1.386, -1.96], [-5.881, 2.772, 0.0], [-1.96, 2.772, 0.0], [-17.643, 2.772, 0.0], [-13.722, 2.772, 0.0], [-9.802, 2.772, 0.0], [-7.841, 4.158, 0.0], [-3.921, 4.158, 0.0], [0.0, 4.158, 0.0], [-15.682, 4.158, 0.0], [-11.762, 4.158, 0.0], [-3.921, 0.0, 1.96], [0.0, 0.0, 1.96], [-15.682, 0.0, 1.96], [-11.762, 0.0, 1.96], [-7.841, 0.0, 1.96], [-5.881, 1.386, 1.96], [-1.96, 1.386, 1.96], [-17.643, 1.386, 1.96], [-13.722, 1.386, 1.96], [-9.802, 1.386, 1.96], [-1.96, 2.772, 3.921], [-17.643, 2.772, 3.921], [-13.722, 2.772, 3.921], [-9.802, 2.772, 3.921], [-5.881, 2.772, 3.921], [-3.921, 4.158, 3.921], [0.0, 4.158, 3.921], [-15.682, 4.158, 3.921], [-11.762, 4.158, 3.921], [-7.841, 4.158, 3.921], [0.007, -0.008, 5.922], [-15.702, 0.004, 5.888], [-11.768, -0.008, 5.892], [-7.863, -0.013, 5.872], [-3.909, 0.017, 5.845], [-1.936, 1.392, 5.87], [-17.664, 1.42, 5.946], [-13.727, 1.383, 5.899], [-9.815, 1.382, 5.871], [-5.895, 1.341, 5.833], [-15.69, 4.115, 7.819], [-3.943, 4.106, 7.73], [-5.888, 2.747, 7.738], [-1.96, 2.806, 7.8], [-7.836, 4.109, 7.805], [-13.697, 2.762, 7.878], [-11.76, 4.165, 7.874], [-9.81, 2.753, 7.834], [-17.698, 2.804, 7.965], [-19.637, 4.239, 7.972], [-15.737, 0.108, 9.627], [-4.016, 5.521, 9.612], [-2.109, 1.482, 9.76], [-13.705, 1.387, 9.865], [-5.911, 1.465, 9.744], [-7.722, 5.46, 9.764], [-9.718, 1.298, 9.74], [-11.716, 5.478, 9.896], [-17.704, 1.471, 10.002], [-0.117, 0.103, 9.993], [-5.677, 5.03, 11.416], [-15.488, 4.764, 11.756], [-5.41, 2.793, 11.711], [-11.692, 3.934, 11.797], [-3.35, 4.891, 11.858], [-13.86, 2.79, 11.845], [-3.079, 2.209, 11.859], [-9.797, 2.24, 11.899], [-7.865, 4.98, 12.155], [-0.434, 4.935, 12.352], [-17.279, 2.008, 12.416], [-15.664, 3.266, 13.357], [-15.722, 0.699, 13.477], [-2.132, 3.6, 13.327], [-2.266, 0.755, 13.376], [-9.1, 0.893, 13.506], [-9.184, 3.666, 13.42], [-19.669, 2.117, 13.875], [-6.896, 2.236, 13.928], [-17.825, 4.855, 14.065], [-11.266, 5.068, 14.193], [-4.876, 5.086, 14.09], [-13.528, 1.981, 14.333], [-3.594, 2.248, 15.142], [-14.512, 4.806, 15.289], [-10.264, 2.279, 15.332], [-7.942, 4.976, 15.343], [-16.75, 2.118, 15.433], [-1.308, 4.94, 15.364], [-5.785, 3.587, 16.074], [-12.418, 3.533, 16.277], [-5.805, 0.855, 16.188], [-18.841, 0.77, 16.322], [-12.288, 0.765, 16.286], [-18.813, 3.534, 16.291], [-10.166, 4.967, 17.377], [-3.604, 4.957, 17.253], [-16.694, 4.909, 17.349], [-7.965, 2.232, 17.261], [-1.42, 2.168, 17.243], [-14.542, 2.172, 17.412], [-11.241, 2.187, 18.379], [-4.643, 2.192, 18.241], [-17.779, 2.161, 18.432], [-13.453, 4.941, 18.372], [-6.878, 4.975, 18.306], [-0.372, 4.925, 18.371], [-9.081, 3.576, 19.392], [-2.502, 3.541, 19.358], [-15.648, 3.545, 19.486], [-9.026, 0.822, 19.379], [-2.545, 0.779, 19.353], [-15.59, 0.769, 19.394], [-6.869, 2.184, 20.344], [-0.411, 2.148, 20.434], [-13.443, 2.187, 20.477], [-4.667, 4.939, 20.356], [-17.775, 4.928, 20.48], [-11.218, 4.951, 20.488], [-7.95, 4.954, 21.45], [-1.403, 4.91, 21.468], [-14.546, 4.968, 21.495], [-10.147, 2.183, 21.464], [-3.627, 2.154, 21.428], [-16.764, 2.175, 21.528]]}}, {"contact_face": "(310)", "contact_strains_percent": [2.1, -1.8], "area_angstrom2": 108.7, "formula": "Co27Ge70Si68Sn56", "electron_barrier_eV": 0.66, "hole_barrier_eV": 0.38, "interface_energy_J_per_m2": 0.84, "k_mesh": [6, 2, 1], "largest_force_eV_per_angstrom": 0.055, "relaxation_settled": true, "thickest_mixed_layer_angstrom": 0.0, "contact_atoms": 83, "contact_atoms_over_3.6_angstrom_from_the_semiconductors": 60, "structure_from_the_learned_potential": {"lattice_angstrom": [[0.0, 5.545, 0.0], [-19.603, 0.0, 0.0], [-9.548, 2.179, 41.658]], "species": ["Sn", "Sn", "Sn", "Sn", "Co", "Co", "Co", "Sn", "Sn", "Sn", "Sn", "Co", "Sn", "Sn", "Co", "Co", "Sn", "Sn", "Co", "Co", "Sn", "Sn", "Sn", "Sn", "Si", "Ge", "Ge", "Ge", "Si", "Ge", "Si", "Ge", "Ge", "Si", "Ge", "Si", "Ge", "Si", "Ge", "Si", "Ge", "Si", "Si", "Ge", "Si", "Ge", "Ge", "Si", "Ge", "Si", "Si", "Ge", "Si", "Si", "Ge", "Si", "Ge", "Ge", "Si", "Ge", "Ge", "Si", "Si", "Si", "Si", "Si", "Si", "Ge", "Ge", "Ge", "Ge", "Ge", "Si", "Si", "Si", "Si", "Si", "Ge", "Ge", "Ge", "Ge", "Ge", "Si", "Si", "Si", "Si", "Si", "Ge", "Ge", "Ge", "Ge", "Ge", "Si", "Si", "Si", "Si", "Si", "Ge", "Ge", "Ge", "Ge", "Ge", "Si", "Si", "Si", "Si", "Si", "Ge", "Ge", "Ge", "Ge", "Ge", "Si", "Si", "Si", "Si", "Si", "Ge", "Ge", "Ge", "Ge", "Ge", "Si", "Si", "Si", "Si", "Si", "Ge", "Ge", "Ge", "Ge", "Ge", "Ge", "Ge", "Ge", "Si", "Ge", "Si", "Si", "Ge", "Si", "Si", "Si", "Ge", "Si", "Ge", "Ge", "Si", "Si", "Ge", "Ge", "Si", "Ge", "Si", "Ge", "Si", "Ge", "Si", "Ge", "Si", "Ge", "Si", "Sn", "Sn", "Co", "Sn", "Sn", "Co", "Sn", "Co", "Sn", "Sn", "Sn", "Sn", "Sn", "Sn", "Sn", "Co", "Co", "Co", "Co", "Sn", "Sn", "Sn", "Sn", "Sn", "Sn", "Sn", "Sn", "Co", "Co", "Co", "Co", "Sn", "Sn", "Sn", "Sn", "Sn", "Sn", "Sn", "Sn", "Co", "Co", "Co", "Co", "Sn", "Sn", "Sn", "Sn", "Sn", "Sn", "Sn", "Sn", "Co", "Co", "Co", "Co", "Sn", "Sn", "Sn", "Sn"], "cartesian_positions_angstrom": [[-7.703, 2.66, -18.155], [-4.448, 2.765, -18.115], [-14.396, 5.21, -18.028], [-17.716, 5.487, -17.965], [-0.287, 1.512, -17.844], [-10.062, 1.147, -17.755], [-10.038, 3.948, -17.716], [-5.754, 5.609, -17.379], [-12.301, 2.428, -17.378], [-15.65, 2.472, -17.262], [-2.389, 0.111, -17.244], [-0.138, 4.382, -16.793], [-8.402, 5.377, -16.235], [-18.232, 2.589, -16.012], [-13.888, 0.991, -15.953], [-4.133, 4.205, -16.005], [-11.688, 5.107, -16.01], [-1.944, 2.849, -15.884], [-13.916, 3.715, -15.8], [-4.145, 1.379, -15.673], [-9.497, 2.598, -15.658], [-6.254, 3.013, -15.419], [-0.053, 5.245, -14.35], [-15.393, 5.308, -14.315], [-3.958, 5.225, -14.037], [-13.501, 2.103, -13.983], [-17.583, 1.254, -13.851], [-2.14, 1.258, -13.768], [-7.842, 5.541, -13.636], [-5.79, 1.201, -13.574], [-11.747, 0.405, -13.576], [-9.681, 1.484, -13.301], [-0.01, 4.003, -11.944], [-17.606, 2.688, -11.904], [-15.696, 4.202, -11.867], [-1.993, 2.662, -11.83], [-3.896, 4.122, -11.848], [-13.739, 2.883, -11.763], [-11.812, 4.334, -11.744], [-5.828, 2.725, -11.723], [-7.774, 4.161, -11.679], [-9.821, 2.986, -11.544], [-19.593, 5.456, -9.964], [-17.655, 1.361, -9.889], [-15.697, 5.544, -9.875], [-1.943, 1.319, -9.849], [-13.744, 1.422, -9.835], [-3.904, 5.495, -9.855], [-5.827, 1.388, -9.747], [-7.811, 0.057, -9.761], [-11.771, 0.078, -9.743], [-9.797, 1.445, -9.706], [-17.652, 2.744, -7.901], [-1.934, 2.727, -7.883], [-19.596, 4.146, -7.921], [-13.745, 2.788, -7.856], [-15.703, 4.167, -7.887], [-3.885, 4.136, -7.866], [-5.858, 2.783, -7.81], [-11.777, 4.175, -7.823], [-7.822, 4.177, -7.82], [-9.797, 2.814, -7.766], [-11.777, 0.013, -5.869], [-7.829, 0.013, -5.866], [-3.898, -0.011, -5.898], [0.006, -0.025, -5.92], [-15.697, -0.007, -5.9], [-13.74, 1.392, -5.891], [-9.801, 1.38, -5.856], [-5.859, 1.38, -5.869], [-1.941, 1.38, -5.89], [-17.649, 1.388, -5.902], [-9.802, 2.772, -3.921], [-5.881, 2.772, -3.921], [-1.96, 2.772, -3.921], [-17.643, 2.772, -3.921], [-13.722, 2.772, -3.921], [-11.762, 4.158, -3.921], [-7.841, 4.158, -3.921], [-3.921, 4.158, -3.921], [0.0, 4.158, -3.921], [-15.682, 4.158, -3.921], [-7.841, 0.0, -1.96], [-3.921, 0.0, -1.96], [0.0, 0.0, -1.96], [-15.682, 0.0, -1.96], [-11.762, 0.0, -1.96], [-9.802, 1.386, -1.96], [-5.881, 1.386, -1.96], [-1.96, 1.386, -1.96], [-17.643, 1.386, -1.96], [-13.722, 1.386, -1.96], [-5.881, 2.772, 0.0], [-1.96, 2.772, 0.0], [-17.643, 2.772, 0.0], [-13.722, 2.772, 0.0], [-9.802, 2.772, 0.0], [-7.841, 4.158, 0.0], [-3.921, 4.158, 0.0], [0.0, 4.158, 0.0], [-15.682, 4.158, 0.0], [-11.762, 4.158, 0.0], [-3.921, 0.0, 1.96], [0.0, 0.0, 1.96], [-15.682, 0.0, 1.96], [-11.762, 0.0, 1.96], [-7.841, 0.0, 1.96], [-5.881, 1.386, 1.96], [-1.96, 1.386, 1.96], [-17.643, 1.386, 1.96], [-13.722, 1.386, 1.96], [-9.802, 1.386, 1.96], [-1.96, 2.772, 3.921], [-17.643, 2.772, 3.921], [-13.722, 2.772, 3.921], [-9.802, 2.772, 3.921], [-5.881, 2.772, 3.921], [-3.921, 4.158, 3.921], [0.0, 4.158, 3.921], [-15.682, 4.158, 3.921], [-11.762, 4.158, 3.921], [-7.841, 4.158, 3.921], [-0.006, 0.013, 5.896], [-15.689, 0.007, 5.882], [-11.758, -0.016, 5.895], [-7.848, -0.017, 5.886], [-3.925, 0.004, 5.872], [-1.959, 1.401, 5.896], [-17.65, 1.402, 5.885], [-13.72, 1.38, 5.873], [-9.804, 1.37, 5.893], [-5.888, 1.38, 5.889], [-7.868, 4.109, 7.829], [-3.923, 4.151, 7.82], [-11.739, 4.118, 7.851], [-17.674, 2.824, 7.826], [-15.696, 4.182, 7.857], [-13.719, 2.773, 7.825], [-1.941, 2.807, 7.858], [-0.008, 4.235, 7.906], [-5.903, 2.741, 7.875], [-9.805, 2.696, 7.903], [-3.892, 0.084, 9.711], [-13.668, 1.309, 9.727], [-15.726, 0.134, 9.764], [-5.945, 1.26, 9.802], [-17.705, 1.517, 9.819], [-7.906, 5.382, 9.846], [-11.721, 5.424, 9.864], [-1.924, 1.478, 9.861], [-9.808, 1.293, 9.894], [-19.612, 0.054, 9.933], [-3.953, 4.098, 11.485], [-13.722, 2.809, 11.546], [-15.636, 4.258, 11.647], [-17.722, 3.094, 11.659], [-7.978, 3.772, 11.662], [-5.858, 2.652, 11.737], [-11.644, 3.95, 11.788], [-1.899, 2.949, 11.798], [-0.035, 4.556, 12.144], [-9.848, 2.228, 12.148], [-7.637, 5.424, 13.653], [-17.494, 1.602, 13.717], [-9.788, 3.836, 13.789], [-4.349, 5.038, 13.881], [-14.257, 1.928, 13.869], [-9.788, 1.095, 14.103], [-11.995, 5.204, 14.131], [-19.591, 0.33, 14.199], [-2.124, 1.877, 14.211], [-15.368, 4.748, 14.329], [-5.489, 2.225, 14.35], [-11.443, 2.4, 15.515], [-8.16, 2.477, 15.491], [-1.676, 4.657, 15.588], [-18.003, 4.536, 15.623], [-3.913, 3.496, 15.954], [-13.756, 3.442, 15.935], [-13.717, 0.623, 15.949], [-3.951, 0.779, 15.995], [-9.484, 5.144, 16.278], [-19.266, 1.811, 16.341], [-6.24, 4.986, 16.363], [-16.046, 1.967, 16.383], [-5.576, 2.16, 17.657], [-15.362, 4.777, 17.625], [-2.304, 2.026, 17.633], [-12.092, 4.917, 17.58], [-7.852, 0.817, 18.035], [-17.665, 3.334, 17.967], [-7.842, 3.584, 17.886], [-17.641, 0.55, 18.011], [-3.589, 4.827, 18.294], [-13.367, 2.094, 18.254], [-0.347, 4.74, 18.294], [-10.12, 2.206, 18.236], [-9.478, 4.933, 19.596], [-19.3, 1.97, 19.623], [-6.226, 4.865, 19.654], [-15.989, 2.049, 19.622], [-11.773, 3.564, 19.844], [-1.987, 0.594, 19.982], [-11.733, 0.794, 19.968], [-1.968, 3.367, 19.937], [-7.519, 2.123, 20.318], [-17.309, 4.782, 20.269], [-4.262, 2.016, 20.318], [-14.022, 4.901, 20.262], [-13.34, 2.175, 21.634], [-3.62, 4.75, 21.652], [-10.175, 2.237, 21.576], [-0.349, 4.744, 21.606], [-15.652, 0.739, 21.883], [-5.903, 3.39, 21.989], [-15.651, 3.493, 21.935], [-5.938, 0.627, 21.996], [-11.398, 4.97, 22.216], [-1.673, 1.944, 22.284], [-8.153, 4.886, 22.282], [-17.959, 2.035, 22.228]]}, "structure_relaxed_in_r2scan": {"lattice_angstrom": [[0.0, 5.545, 0.0], [-19.603, 0.0, 0.0], [-9.644, 2.216, 41.564]], "species": ["Sn", "Sn", "Sn", "Sn", "Co", "Co", "Co", "Sn", "Sn", "Sn", "Sn", "Co", "Sn", "Sn", "Co", "Co", "Sn", "Sn", "Co", "Co", "Sn", "Sn", "Sn", "Sn", "Si", "Ge", "Ge", "Ge", "Si", "Ge", "Si", "Ge", "Ge", "Si", "Ge", "Si", "Ge", "Si", "Ge", "Si", "Ge", "Si", "Si", "Ge", "Si", "Ge", "Ge", "Si", "Ge", "Si", "Si", "Ge", "Si", "Si", "Ge", "Si", "Ge", "Ge", "Si", "Ge", "Ge", "Si", "Si", "Si", "Si", "Si", "Si", "Ge", "Ge", "Ge", "Ge", "Ge", "Si", "Si", "Si", "Si", "Si", "Ge", "Ge", "Ge", "Ge", "Ge", "Si", "Si", "Si", "Si", "Si", "Ge", "Ge", "Ge", "Ge", "Ge", "Si", "Si", "Si", "Si", "Si", "Ge", "Ge", "Ge", "Ge", "Ge", "Si", "Si", "Si", "Si", "Si", "Ge", "Ge", "Ge", "Ge", "Ge", "Si", "Si", "Si", "Si", "Si", "Ge", "Ge", "Ge", "Ge", "Ge", "Si", "Si", "Si", "Si", "Si", "Ge", "Ge", "Ge", "Ge", "Ge", "Ge", "Ge", "Ge", "Si", "Ge", "Si", "Si", "Ge", "Si", "Si", "Si", "Ge", "Si", "Ge", "Ge", "Si", "Si", "Ge", "Ge", "Si", "Ge", "Si", "Ge", "Si", "Ge", "Si", "Ge", "Si", "Ge", "Si", "Sn", "Sn", "Co", "Sn", "Sn", "Co", "Sn", "Co", "Sn", "Sn", "Sn", "Sn", "Sn", "Sn", "Sn", "Co", "Co", "Co", "Co", "Sn", "Sn", "Sn", "Sn", "Sn", "Sn", "Sn", "Sn", "Co", "Co", "Co", "Co", "Sn", "Sn", "Sn", "Sn", "Sn", "Sn", "Sn", "Sn", "Co", "Co", "Co", "Co", "Sn", "Sn", "Sn", "Sn", "Sn", "Sn", "Sn", "Sn", "Co", "Co", "Co", "Co", "Sn", "Sn", "Sn", "Sn"], "cartesian_positions_angstrom": [[-7.629, 2.609, -18.157], [-4.357, 2.726, -18.069], [-14.273, 5.273, -17.897], [-17.652, 5.445, -17.998], [-0.179, 1.464, -17.766], [-9.962, 1.12, -17.75], [-9.904, 3.93, -17.745], [-5.662, 5.554, -17.333], [-12.223, 2.373, -17.306], [-15.543, 2.496, -17.206], [-2.333, 0.072, -17.242], [-0.07, 4.375, -16.761], [-8.291, 5.35, -16.207], [-18.134, 2.595, -15.982], [-13.55, 0.883, -15.608], [-4.047, 4.146, -15.948], [-11.516, 5.022, -16.079], [-1.856, 2.798, -15.877], [-13.872, 3.74, -15.763], [-4.068, 1.317, -15.622], [-9.397, 2.574, -15.673], [-6.166, 2.93, -15.434], [-0.032, 5.236, -14.322], [-15.387, 5.273, -14.275], [-3.961, 5.181, -13.997], [-13.689, 2.332, -13.935], [-17.561, 1.261, -13.806], [-2.148, 1.237, -13.738], [-7.945, 5.582, -13.603], [-5.832, 1.159, -13.526], [-11.959, 0.39, -13.714], [-9.855, 1.475, -13.354], [-0.026, 4.004, -11.921], [-17.615, 2.688, -11.845], [-15.726, 4.225, -11.795], [-2.015, 2.664, -11.81], [-3.932, 4.118, -11.811], [-13.772, 2.901, -11.653], [-11.874, 4.375, -11.786], [-5.874, 2.729, -11.718], [-7.843, 4.137, -11.704], [-9.904, 2.979, -11.584], [-19.616, 5.466, -9.943], [-17.685, 1.373, -9.842], [-15.73, 5.564, -9.818], [-1.973, 1.32, -9.835], [-13.763, 1.406, -9.779], [-3.94, 5.51, -9.834], [-5.878, 1.383, -9.75], [-7.859, 0.051, -9.789], [-11.792, 0.076, -9.756], [-9.84, 1.453, -9.73], [-17.676, 2.76, -7.873], [-1.961, 2.736, -7.878], [-19.623, 4.155, -7.904], [-13.759, 2.799, -7.832], [-15.721, 4.169, -7.858], [-3.918, 4.137, -7.861], [-5.892, 2.785, -7.816], [-11.788, 4.175, -7.834], [-7.854, 4.186, -7.831], [-9.815, 2.808, -7.778], [-11.783, 0.012, -5.874], [-7.845, 0.012, -5.869], [-3.917, -0.008, -5.896], [-0.012, -0.015, -5.91], [-15.708, 0.0, -5.887], [-13.747, 1.392, -5.883], [-9.814, 1.385, -5.859], [-5.88, 1.385, -5.872], [-1.962, 1.386, -5.89], [-17.664, 1.391, -5.893], [-9.802, 2.772, -3.921], [-5.881, 2.772, -3.921], [-1.96, 2.772, -3.921], [-17.643, 2.772, -3.921], [-13.722, 2.772, -3.921], [-11.762, 4.158, -3.921], [-7.841, 4.158, -3.921], [-3.921, 4.158, -3.921], [0.0, 4.158, -3.921], [-15.682, 4.158, -3.921], [-7.841, 0.0, -1.96], [-3.921, 0.0, -1.96], [0.0, 0.0, -1.96], [-15.682, 0.0, -1.96], [-11.762, 0.0, -1.96], [-9.802, 1.386, -1.96], [-5.881, 1.386, -1.96], [-1.96, 1.386, -1.96], [-17.643, 1.386, -1.96], [-13.722, 1.386, -1.96], [-5.881, 2.772, 0.0], [-1.96, 2.772, 0.0], [-17.643, 2.772, 0.0], [-13.722, 2.772, 0.0], [-9.802, 2.772, 0.0], [-7.841, 4.158, 0.0], [-3.921, 4.158, 0.0], [0.0, 4.158, 0.0], [-15.682, 4.158, 0.0], [-11.762, 4.158, 0.0], [-3.921, 0.0, 1.96], [0.0, 0.0, 1.96], [-15.682, 0.0, 1.96], [-11.762, 0.0, 1.96], [-7.841, 0.0, 1.96], [-5.881, 1.386, 1.96], [-1.96, 1.386, 1.96], [-17.643, 1.386, 1.96], [-13.722, 1.386, 1.96], [-9.802, 1.386, 1.96], [-1.96, 2.772, 3.921], [-17.643, 2.772, 3.921], [-13.722, 2.772, 3.921], [-9.802, 2.772, 3.921], [-5.881, 2.772, 3.921], [-3.921, 4.158, 3.921], [0.0, 4.158, 3.921], [-15.682, 4.158, 3.921], [-11.762, 4.158, 3.921], [-7.841, 4.158, 3.921], [-0.0, 0.012, 5.893], [-15.685, 0.003, 5.883], [-11.754, -0.011, 5.893], [-7.842, -0.014, 5.884], [-3.919, -0.0, 5.87], [-1.955, 1.397, 5.894], [-17.645, 1.399, 5.882], [-13.72, 1.382, 5.87], [-9.8, 1.371, 5.891], [-5.882, 1.38, 5.888], [-7.857, 4.11, 7.824], [-3.914, 4.14, 7.813], [-11.735, 4.123, 7.846], [-17.665, 2.816, 7.821], [-15.69, 4.179, 7.863], [-13.708, 2.779, 7.814], [-1.933, 2.802, 7.852], [0.001, 4.225, 7.896], [-5.895, 2.739, 7.875], [-9.797, 2.71, 7.89], [-3.875, 0.069, 9.695], [-13.655, 1.321, 9.706], [-15.706, 0.139, 9.761], [-5.925, 1.252, 9.798], [-17.698, 1.505, 9.81], [-7.894, 5.387, 9.836], [-11.722, 5.434, 9.854], [-1.918, 1.47, 9.85], [-9.8, 1.302, 9.88], [-19.603, 0.04, 9.915], [-3.947, 4.097, 11.479], [-13.72, 2.804, 11.53], [-15.617, 4.268, 11.644], [-17.708, 3.116, 11.62], [-7.965, 3.747, 11.633], [-5.834, 2.644, 11.727], [-11.635, 3.955, 11.786], [-1.891, 2.933, 11.793], [-0.038, 4.568, 12.142], [-9.838, 2.176, 12.152], [-7.668, 5.355, 13.67], [-17.5, 1.647, 13.702], [-9.825, 3.773, 13.782], [-4.32, 5.028, 13.886], [-14.233, 1.922, 13.864], [-9.832, 1.004, 14.074], [-12.048, 5.116, 14.178], [-19.615, 0.394, 14.149], [-2.18, 1.901, 14.225], [-15.396, 4.76, 14.31], [-5.518, 2.212, 14.335], [-11.446, 2.325, 15.513], [-8.182, 2.405, 15.475], [-1.666, 4.727, 15.587], [-18.009, 4.634, 15.64], [-3.852, 3.464, 15.902], [-13.725, 3.459, 15.863], [-13.739, 0.606, 15.975], [-3.998, 0.79, 16.013], [-9.488, 5.088, 16.27], [-19.268, 1.872, 16.314], [-6.23, 4.958, 16.35], [-16.041, 1.999, 16.355], [-5.577, 2.157, 17.649], [-15.368, 4.782, 17.595], [-2.296, 2.036, 17.608], [-12.099, 4.889, 17.567], [-7.884, 0.822, 17.994], [-17.659, 3.36, 17.948], [-7.837, 3.563, 17.861], [-17.651, 0.567, 17.96], [-3.577, 4.831, 18.269], [-13.359, 2.098, 18.223], [-0.346, 4.766, 18.284], [-10.132, 2.206, 18.212], [-9.471, 4.936, 19.574], [-19.288, 1.993, 19.584], [-6.233, 4.882, 19.624], [-15.992, 2.048, 19.574], [-11.771, 3.557, 19.813], [-1.998, 0.634, 19.961], [-11.727, 0.773, 19.964], [-1.967, 3.387, 19.905], [-7.514, 2.132, 20.282], [-17.296, 4.813, 20.227], [-4.27, 2.052, 20.298], [-14.02, 4.895, 20.233], [-13.334, 2.17, 21.603], [-3.623, 4.785, 21.63], [-10.174, 2.24, 21.528], [-0.358, 4.758, 21.555], [-15.638, 0.745, 21.857], [-5.872, 3.415, 21.999], [-15.636, 3.485, 21.884], [-5.96, 0.693, 21.971], [-11.39, 4.947, 22.194], [-1.689, 1.973, 22.243], [-8.137, 4.858, 22.23], [-17.952, 2.04, 22.157]]}}, {"contact_face": "(100)", "contact_strains_percent": [2.1, -6.8], "area_angstrom2": 65.2, "formula": "Co22Ge42Si42Sn32", "electron_barrier_eV": 0.72, "hole_barrier_eV": 0.32, "interface_energy_J_per_m2": 0.79, "k_mesh": [6, 2, 1], "largest_force_eV_per_angstrom": 0.067, "relaxation_settled": true, "thickest_mixed_layer_angstrom": 0.0, "contact_atoms": 54, "contact_atoms_over_3.6_angstrom_from_the_semiconductors": 30, "structure_from_the_learned_potential": {"lattice_angstrom": [[0.0, 5.545, 0.0], [-11.762, 0.0, 0.0], [-5.886, -0.028, 41.28]], "species": ["Co", "Co", "Co", "Co", "Sn", "Sn", "Sn", "Sn", "Sn", "Sn", "Sn", "Co", "Co", "Co", "Sn", "Co", "Co", "Si", "Ge", "Si", "Si", "Ge", "Ge", "Ge", "Si", "Ge", "Si", "Si", "Ge", "Ge", "Si", "Si", "Ge", "Ge", "Si", "Si", "Ge", "Si", "Ge", "Si", "Ge", "Si", "Si", "Si", "Ge", "Ge", "Ge", "Si", "Si", "Si", "Ge", "Ge", "Ge", "Si", "Si", "Si", "Ge", "Ge", "Ge", "Si", "Si", "Si", "Ge", "Ge", "Ge", "Si", "Si", "Si", "Ge", "Ge", "Ge", "Si", "Si", "Si", "Ge", "Ge", "Ge", "Si", "Si", "Si", "Ge", "Ge", "Ge", "Ge", "Ge", "Si", "Si", "Ge", "Si", "Ge", "Si", "Si", "Ge", "Si", "Ge", "Ge", "Ge", "Si", "Si", "Ge", "Si", "Co", "Co", "Co", "Co", "Co", "Sn", "Sn", "Sn", "Sn", "Sn", "Sn", "Sn", "Sn", "Co", "Co", "Co", "Co", "Sn", "Sn", "Sn", "Sn", "Sn", "Sn", "Sn", "Sn", "Co", "Co", "Co", "Co", "Sn", "Sn", "Sn", "Sn", "Sn", "Sn", "Sn", "Sn"], "cartesian_positions_angstrom": [[-8.721, 0.583, -18.555], [-8.716, 3.355, -18.178], [-2.838, 3.37, -18.551], [-2.835, 0.595, -18.418], [-0.809, 4.753, -17.389], [-4.86, 1.984, -17.382], [-6.817, 4.798, -17.339], [-10.617, 1.92, -17.332], [-1.97, 2.008, -16.422], [-3.696, 4.739, -16.411], [-9.644, 4.646, -15.716], [-5.793, 0.515, -15.355], [-0.112, 3.325, -15.302], [-11.663, 0.632, -15.35], [-7.786, 2.073, -15.712], [-5.577, 3.414, -15.276], [-2.856, 3.401, -14.335], [-7.236, 4.689, -14.276], [-10.153, 2.015, -14.175], [-1.026, 4.791, -13.869], [-4.508, 4.926, -13.808], [-4.725, 1.883, -13.732], [-1.315, 1.692, -13.709], [-7.755, 4.067, -11.946], [-9.833, 2.829, -11.907], [-0.012, 4.254, -11.726], [-5.811, 2.634, -11.696], [-1.936, 2.848, -11.698], [-3.996, 4.16, -11.584], [-9.766, 1.411, -9.922], [-7.845, 5.483, -9.94], [-11.744, 0.066, -9.797], [-5.901, 1.319, -9.742], [-1.961, 1.404, -9.773], [-3.905, 5.581, -9.699], [-9.784, 2.757, -7.903], [-7.854, 4.169, -7.9], [-5.905, 2.768, -7.831], [-11.732, 4.174, -7.86], [-1.94, 2.792, -7.823], [-3.92, 4.136, -7.799], [0.018, -0.003, -5.885], [-7.85, -0.008, -5.906], [-3.922, 0.01, -5.869], [-1.944, 1.381, -5.878], [-9.794, 1.399, -5.904], [-5.892, 1.384, -5.874], [-9.802, 2.772, -3.921], [-5.881, 2.772, -3.921], [-1.96, 2.772, -3.921], [0.0, 4.158, -3.921], [-7.841, 4.158, -3.921], [-3.921, 4.158, -3.921], [-7.841, 0.0, -1.96], [-3.921, 0.0, -1.96], [0.0, 0.0, -1.96], [-9.802, 1.386, -1.96], [-5.881, 1.386, -1.96], [-1.96, 1.386, -1.96], [-5.881, 2.772, 0.0], [-1.96, 2.772, 0.0], [-9.802, 2.772, 0.0], [-7.841, 4.158, 0.0], [-3.921, 4.158, 0.0], [0.0, 4.158, 0.0], [-3.921, 0.0, 1.96], [0.0, 0.0, 1.96], [-7.841, 0.0, 1.96], [-5.881, 1.386, 1.96], [-1.96, 1.386, 1.96], [-9.802, 1.386, 1.96], [-1.96, 2.772, 3.921], [-9.802, 2.772, 3.921], [-5.881, 2.772, 3.921], [-3.921, 4.158, 3.921], [0.0, 4.158, 3.921], [-7.841, 4.158, 3.921], [-0.036, -0.001, 5.874], [-7.828, 0.018, 5.869], [-3.912, -0.024, 5.922], [-1.986, 1.4, 5.918], [-9.808, 1.357, 5.849], [-5.858, 1.4, 5.892], [-0.035, 4.085, 7.775], [-7.855, 4.169, 7.815], [-9.799, 2.803, 7.741], [-5.873, 2.834, 7.83], [-3.895, 4.178, 7.946], [-1.976, 2.703, 7.966], [-9.897, 1.375, 9.62], [-7.832, 0.072, 9.74], [-11.713, 5.392, 9.732], [-5.903, 1.472, 9.757], [-3.963, 0.047, 9.934], [-1.889, 1.287, 9.975], [-7.183, 4.452, 11.739], [-10.614, 4.639, 11.76], [-10.395, 2.141, 11.841], [-6.918, 2.001, 11.904], [-4.278, 4.765, 12.198], [-1.364, 1.899, 12.306], [-8.744, 0.611, 12.353], [-11.465, 0.624, 13.306], [-6.003, 0.529, 13.332], [-5.787, 3.382, 13.382], [-11.684, 3.269, 13.387], [-3.776, 1.842, 13.724], [-1.91, 4.828, 13.736], [-9.583, 1.939, 14.442], [-7.859, 4.756, 14.45], [-4.738, 4.66, 15.363], [-0.948, 2.012, 15.372], [-10.752, 4.732, 15.416], [-6.691, 1.956, 15.424], [-8.724, 3.341, 16.442], [-2.841, 0.556, 16.199], [-8.725, 0.571, 16.582], [-2.846, 3.331, 16.612], [-0.928, 4.777, 17.495], [-6.736, 4.696, 17.543], [-10.711, 1.98, 17.545], [-4.755, 1.888, 17.497], [-1.86, 1.958, 18.59], [-7.73, 1.956, 18.597], [-3.825, 4.711, 18.585], [-9.717, 4.72, 18.596], [-11.676, 3.355, 19.68], [-5.769, 3.318, 19.681], [-11.68, 0.581, 19.633], [-5.768, 0.547, 19.631], [-9.72, 1.945, 20.716], [-3.826, 1.937, 20.738], [-7.726, 4.729, 20.715], [-1.859, 4.724, 20.734], [-10.71, 4.749, 21.766], [-4.758, 4.663, 21.818], [-0.925, 1.994, 21.823], [-6.734, 1.925, 21.769]]}, "structure_relaxed_in_r2scan": {"lattice_angstrom": [[0.0, 5.545, 0.0], [-11.762, 0.0, 0.0], [-5.879, -0.028, 41.236]], "species": ["Co", "Co", "Co", "Co", "Sn", "Sn", "Sn", "Sn", "Sn", "Sn", "Sn", "Co", "Co", "Co", "Sn", "Co", "Co", "Si", "Ge", "Si", "Si", "Ge", "Ge", "Ge", "Si", "Ge", "Si", "Si", "Ge", "Ge", "Si", "Si", "Ge", "Ge", "Si", "Si", "Ge", "Si", "Ge", "Si", "Ge", "Si", "Si", "Si", "Ge", "Ge", "Ge", "Si", "Si", "Si", "Ge", "Ge", "Ge", "Si", "Si", "Si", "Ge", "Ge", "Ge", "Si", "Si", "Si", "Ge", "Ge", "Ge", "Si", "Si", "Si", "Ge", "Ge", "Ge", "Si", "Si", "Si", "Ge", "Ge", "Ge", "Si", "Si", "Si", "Ge", "Ge", "Ge", "Ge", "Ge", "Si", "Si", "Ge", "Si", "Ge", "Si", "Si", "Ge", "Si", "Ge", "Ge", "Ge", "Si", "Si", "Ge", "Si", "Co", "Co", "Co", "Co", "Co", "Sn", "Sn", "Sn", "Sn", "Sn", "Sn", "Sn", "Sn", "Co", "Co", "Co", "Co", "Sn", "Sn", "Sn", "Sn", "Sn", "Sn", "Sn", "Sn", "Co", "Co", "Co", "Co", "Sn", "Sn", "Sn", "Sn", "Sn", "Sn", "Sn", "Sn"], "cartesian_positions_angstrom": [[-8.73, 0.592, -18.478], [-8.724, 3.359, -18.207], [-2.852, 3.375, -18.493], [-2.84, 0.602, -18.346], [-0.808, 4.768, -17.364], [-4.88, 1.977, -17.368], [-6.824, 4.787, -17.34], [-10.633, 1.94, -17.329], [-1.956, 2.037, -16.401], [-3.732, 4.73, -16.395], [-9.642, 4.658, -15.726], [-5.791, 0.517, -15.357], [-0.099, 3.319, -15.276], [-11.69, 0.638, -15.339], [-7.805, 2.057, -15.758], [-5.62, 3.422, -15.267], [-2.858, 3.42, -14.302], [-7.276, 4.723, -14.3], [-10.124, 1.998, -14.196], [-1.002, 4.79, -13.863], [-4.544, 4.92, -13.814], [-4.775, 1.903, -13.735], [-1.273, 1.735, -13.699], [-7.75, 4.09, -11.94], [-9.817, 2.82, -11.901], [-0.019, 4.233, -11.715], [-5.802, 2.655, -11.682], [-1.919, 2.795, -11.644], [-3.954, 4.158, -11.619], [-9.766, 1.409, -9.914], [-7.838, 5.486, -9.925], [-11.738, 0.05, -9.781], [-5.89, 1.316, -9.745], [-1.96, 1.375, -9.738], [-3.899, 5.562, -9.707], [-9.781, 2.753, -7.897], [-7.85, 4.162, -7.898], [-5.9, 2.76, -7.832], [-11.728, 4.166, -7.85], [-1.939, 2.79, -7.814], [-3.921, 4.126, -7.804], [0.02, -0.006, -5.882], [-7.845, -0.012, -5.906], [-3.923, 0.005, -5.873], [-1.945, 1.376, -5.875], [-9.792, 1.394, -5.902], [-5.892, 1.383, -5.872], [-9.802, 2.772, -3.921], [-5.881, 2.772, -3.921], [-1.96, 2.772, -3.921], [0.0, 4.158, -3.921], [-7.841, 4.158, -3.921], [-3.921, 4.158, -3.921], [-7.841, 0.0, -1.96], [-3.921, 0.0, -1.96], [0.0, 0.0, -1.96], [-9.802, 1.386, -1.96], [-5.881, 1.386, -1.96], [-1.96, 1.386, -1.96], [-5.881, 2.772, 0.0], [-1.96, 2.772, 0.0], [-9.802, 2.772, 0.0], [-7.841, 4.158, 0.0], [-3.921, 4.158, 0.0], [0.0, 4.158, 0.0], [-3.921, 0.0, 1.96], [0.0, 0.0, 1.96], [-7.841, 0.0, 1.96], [-5.881, 1.386, 1.96], [-1.96, 1.386, 1.96], [-9.802, 1.386, 1.96], [-1.96, 2.772, 3.921], [-9.802, 2.772, 3.921], [-5.881, 2.772, 3.921], [-3.921, 4.158, 3.921], [0.0, 4.158, 3.921], [-7.841, 4.158, 3.921], [-0.028, -0.009, 5.874], [-7.824, 0.019, 5.862], [-3.903, -0.024, 5.919], [-1.978, 1.397, 5.919], [-9.807, 1.351, 5.85], [-5.851, 1.393, 5.886], [-0.02, 4.085, 7.782], [-7.847, 4.144, 7.783], [-9.788, 2.79, 7.748], [-5.862, 2.819, 7.82], [-3.891, 4.182, 7.944], [-1.967, 2.709, 7.955], [-9.848, 1.38, 9.655], [-7.808, 0.02, 9.69], [-11.695, 5.419, 9.722], [-5.904, 1.455, 9.753], [-3.943, 0.041, 9.936], [-1.878, 1.314, 9.975], [-7.147, 4.494, 11.737], [-10.661, 4.661, 11.771], [-10.428, 2.135, 11.852], [-6.887, 2.002, 11.903], [-4.246, 4.754, 12.232], [-1.397, 1.938, 12.338], [-8.743, 0.631, 12.336], [-11.503, 0.634, 13.305], [-5.98, 0.53, 13.315], [-5.809, 3.391, 13.38], [-11.673, 3.274, 13.396], [-3.762, 1.866, 13.764], [-1.925, 4.813, 13.791], [-9.613, 1.939, 14.434], [-7.838, 4.79, 14.438], [-4.751, 4.692, 15.37], [-0.944, 1.995, 15.381], [-10.763, 4.73, 15.408], [-6.688, 1.974, 15.406], [-8.721, 3.353, 16.384], [-2.843, 0.564, 16.252], [-8.732, 0.581, 16.533], [-2.849, 3.342, 16.523], [-0.927, 4.767, 17.488], [-6.742, 4.719, 17.527], [-10.707, 1.973, 17.528], [-4.762, 1.911, 17.483], [-1.868, 1.964, 18.575], [-7.726, 1.96, 18.574], [-3.823, 4.712, 18.574], [-9.723, 4.727, 18.572], [-11.677, 3.342, 19.648], [-5.771, 3.336, 19.656], [-11.678, 0.569, 19.634], [-5.771, 0.565, 19.626], [-9.723, 1.952, 20.707], [-3.821, 1.938, 20.709], [-7.725, 4.731, 20.705], [-1.868, 4.734, 20.708], [-10.706, 4.741, 21.752], [-4.76, 4.681, 21.798], [-0.926, 1.991, 21.793], [-6.741, 1.943, 21.752]]}}, {"contact_face": "(101)", "contact_strains_percent": [6.3, -2.6], "area_angstrom2": 108.7, "formula": "Co24Ge65Si65Sn55", "electron_barrier_eV": 0.73, "hole_barrier_eV": 0.3, "interface_energy_J_per_m2": 0.7, "k_mesh": [6, 2, 1], "largest_force_eV_per_angstrom": 0.119, "relaxation_settled": true, "thickest_mixed_layer_angstrom": 1.4, "contact_atoms": 79, "contact_atoms_over_3.6_angstrom_from_the_semiconductors": 57, "structure_from_the_learned_potential": {"lattice_angstrom": [[0.0, 5.545, 0.0], [-19.603, 0.0, 0.0], [-8.895, 2.657, 40.069]], "species": ["Sn", "Sn", "Sn", "Sn", "Co", "Co", "Co", "Co", "Sn", "Sn", "Sn", "Sn", "Sn", "Sn", "Co", "Sn", "Co", "Sn", "Sn", "Sn", "Sn", "Si", "Si", "Si", "Ge", "Ge", "Si", "Ge", "Ge", "Si", "Ge", "Ge", "Ge", "Ge", "Si", "Si", "Si", "Ge", "Si", "Ge", "Si", "Si", "Si", "Si", "Si", "Ge", "Ge", "Ge", "Ge", "Ge", "Si", "Si", "Si", "Si", "Si", "Si", "Ge", "Ge", "Ge", "Ge", "Ge", "Si", "Si", "Si", "Si", "Si", "Ge", "Ge", "Ge", "Ge", "Ge", "Si", "Si", "Si", "Si", "Si", "Ge", "Ge", "Ge", "Ge", "Ge", "Si", "Si", "Si", "Si", "Si", "Ge", "Ge", "Ge", "Ge", "Ge", "Si", "Si", "Si", "Si", "Si", "Ge", "Ge", "Ge", "Ge", "Ge", "Si", "Si", "Si", "Si", "Si", "Ge", "Ge", "Ge", "Ge", "Ge", "Si", "Si", "Si", "Si", "Si", "Ge", "Ge", "Ge", "Ge", "Ge", "Ge", "Ge", "Ge", "Ge", "Ge", "Si", "Si", "Si", "Si", "Si", "Si", "Si", "Si", "Ge", "Ge", "Si", "Ge", "Si", "Ge", "Ge", "Ge", "Ge", "Ge", "Si", "Ge", "Si", "Si", "Si", "Sn", "Si", "Sn", "Ge", "Sn", "Sn", "Sn", "Co", "Co", "Sn", "Sn", "Sn", "Sn", "Sn", "Sn", "Sn", "Co", "Co", "Co", "Co", "Sn", "Sn", "Sn", "Sn", "Sn", "Sn", "Sn", "Sn", "Co", "Co", "Co", "Co", "Sn", "Sn", "Sn", "Sn", "Sn", "Sn", "Sn", "Sn", "Co", "Co", "Co", "Co", "Sn", "Sn", "Sn", "Sn", "Sn", "Sn", "Sn", "Sn", "Co", "Co", "Co", "Co", "Sn", "Sn", "Sn", "Sn"], "cartesian_positions_angstrom": [[-0.368, 1.952, -16.405], [-15.108, 0.758, -16.366], [-10.219, 4.788, -16.328], [-5.563, 3.133, -16.156], [-8.079, 3.412, -16.084], [-12.852, 4.938, -16.05], [-17.742, 0.533, -16.01], [-3.262, 1.848, -15.773], [-12.095, 2.322, -15.652], [-17.092, 3.542, -15.566], [-2.513, 4.795, -15.482], [-14.44, 3.809, -14.381], [-7.46, 5.114, -14.294], [-9.23, 1.928, -14.278], [-18.573, 2.025, -14.114], [-19.388, 4.959, -14.075], [-13.86, 1.244, -14.072], [-4.873, 0.966, -13.759], [-1.594, 2.019, -13.791], [-11.675, 5.575, -13.732], [-16.37, 0.749, -13.566], [-13.723, 2.397, -12.083], [-17.868, 2.684, -12.006], [-5.703, 2.742, -11.83], [-4.006, 4.46, -11.838], [-7.71, 4.097, -11.813], [-9.67, 2.726, -11.808], [-15.814, 4.025, -11.811], [-11.757, 3.878, -11.709], [-2.051, 3.1, -11.542], [0.005, 4.265, -11.5], [-17.608, 1.445, -9.893], [-13.729, 1.284, -9.909], [-9.762, 1.27, -9.891], [-7.75, 5.515, -9.865], [-15.711, 5.478, -9.881], [-11.762, 5.428, -9.867], [-5.85, 1.454, -9.79], [-3.938, 0.06, -9.745], [-2.016, 1.491, -9.741], [0.0, 0.18, -9.685], [-13.723, 2.715, -7.932], [-9.788, 2.711, -7.917], [-17.626, 2.794, -7.895], [-5.886, 2.798, -7.82], [-7.846, 4.157, -7.871], [-15.66, 4.154, -7.872], [-11.753, 4.103, -7.868], [-3.931, 4.192, -7.804], [-19.589, 4.207, -7.816], [-1.963, 2.836, -7.779], [-11.762, -0.026, -5.906], [-7.855, -0.01, -5.894], [-3.928, 0.026, -5.857], [0.019, 0.022, -5.856], [-15.671, -0.006, -5.898], [-13.713, 1.383, -5.911], [-9.805, 1.381, -5.902], [-5.896, 1.389, -5.877], [-1.952, 1.393, -5.865], [-17.624, 1.406, -5.909], [-9.802, 2.772, -3.921], [-5.881, 2.772, -3.921], [-1.96, 2.772, -3.921], [-17.643, 2.772, -3.921], [-13.722, 2.772, -3.921], [-11.762, 4.158, -3.921], [-7.841, 4.158, -3.921], [-3.921, 4.158, -3.921], [0.0, 4.158, -3.921], [-15.682, 4.158, -3.921], [-7.841, 0.0, -1.96], [-3.921, 0.0, -1.96], [0.0, 0.0, -1.96], [-15.682, 0.0, -1.96], [-11.762, 0.0, -1.96], [-9.802, 1.386, -1.96], [-5.881, 1.386, -1.96], [-1.96, 1.386, -1.96], [-17.643, 1.386, -1.96], [-13.722, 1.386, -1.96], [-5.881, 2.772, 0.0], [-1.96, 2.772, 0.0], [-17.643, 2.772, 0.0], [-13.722, 2.772, 0.0], [-9.802, 2.772, 0.0], [-7.841, 4.158, 0.0], [-3.921, 4.158, 0.0], [0.0, 4.158, 0.0], [-15.682, 4.158, 0.0], [-11.762, 4.158, 0.0], [-3.921, 0.0, 1.96], [0.0, 0.0, 1.96], [-15.682, 0.0, 1.96], [-11.762, 0.0, 1.96], [-7.841, 0.0, 1.96], [-5.881, 1.386, 1.96], [-1.96, 1.386, 1.96], [-17.643, 1.386, 1.96], [-13.722, 1.386, 1.96], [-9.802, 1.386, 1.96], [-1.96, 2.772, 3.921], [-17.643, 2.772, 3.921], [-13.722, 2.772, 3.921], [-9.802, 2.772, 3.921], [-5.881, 2.772, 3.921], [-3.921, 4.158, 3.921], [0.0, 4.158, 3.921], [-15.682, 4.158, 3.921], [-11.762, 4.158, 3.921], [-7.841, 4.158, 3.921], [-0.013, -0.016, 5.893], [-15.691, 0.0, 5.885], [-11.768, 0.032, 5.853], [-7.836, 0.008, 5.866], [-3.922, -0.018, 5.894], [-1.967, 1.378, 5.901], [-17.649, 1.376, 5.882], [-13.735, 1.401, 5.893], [-9.798, 1.4, 5.89], [-5.874, 1.391, 5.911], [-7.837, 4.169, 7.816], [-11.772, 4.208, 7.801], [-0.014, 4.104, 7.837], [-3.916, 4.127, 7.854], [-15.7, 4.175, 7.863], [-13.73, 2.827, 7.842], [-9.819, 2.814, 7.846], [-17.654, 2.746, 7.856], [-5.876, 2.752, 7.915], [-1.968, 2.697, 7.923], [-7.863, 0.111, 9.691], [-11.814, 0.086, 9.73], [-15.645, 0.091, 9.782], [-17.666, 1.353, 9.817], [-13.724, 1.516, 9.838], [-3.931, 5.456, 9.85], [-9.849, 1.461, 9.834], [-19.579, 5.387, 9.849], [-1.925, 1.224, 9.872], [-5.872, 1.377, 9.924], [-3.932, 3.771, 11.547], [-7.84, 4.207, 11.536], [-11.833, 4.354, 11.717], [-9.871, 3.006, 11.724], [-0.114, 3.907, 11.766], [-17.707, 2.623, 11.858], [-13.581, 2.722, 11.983], [-6.041, 2.693, 11.999], [-15.863, 4.416, 12.059], [-1.982, 2.319, 12.019], [-12.307, 0.81, 13.548], [-17.138, 1.036, 13.579], [-7.659, 5.518, 13.811], [-2.943, 4.465, 13.875], [0.019, 5.522, 13.968], [-6.871, 2.416, 14.152], [-2.108, 1.439, 14.141], [-9.54, 2.469, 14.257], [-4.605, 1.464, 14.328], [-14.36, 4.019, 14.542], [-0.337, 2.842, 15.467], [-5.399, 4.176, 15.643], [-15.094, 1.399, 15.688], [-10.237, 5.395, 15.718], [-17.702, 1.308, 15.919], [-8.052, 4.035, 15.967], [-12.898, 5.582, 15.98], [-3.096, 2.942, 16.069], [-17.114, 4.1, 16.192], [-12.224, 2.702, 16.355], [-7.324, 1.456, 16.504], [-2.363, 0.203, 16.486], [-9.648, 2.866, 17.767], [-14.488, 4.293, 17.768], [-19.317, 0.157, 17.647], [-4.698, 1.588, 17.746], [-13.806, 1.5, 18.133], [-18.694, 2.903, 17.986], [-4.052, 4.382, 18.06], [-8.944, 0.135, 18.072], [-11.589, 0.159, 18.462], [-16.453, 1.556, 18.385], [-1.71, 3.012, 18.32], [-6.693, 4.35, 18.4], [-12.243, 3.011, 19.814], [-17.118, 4.404, 19.632], [-2.399, 0.306, 19.688], [-7.337, 1.661, 19.764], [-14.85, 3.025, 20.067], [-0.142, 4.46, 19.999], [-5.061, 0.326, 20.054], [-9.969, 1.66, 20.113], [-14.217, 0.331, 20.465], [-19.059, 1.7, 20.362], [-4.372, 3.131, 20.383], [-9.326, 4.461, 20.428], [-6.667, 4.565, 21.772], [-11.664, 0.339, 21.911], [-16.479, 1.915, 21.884], [-1.737, 3.254, 21.734], [-10.946, 3.17, 22.188], [-15.836, 4.595, 21.938], [-1.103, 0.45, 22.023], [-6.013, 1.812, 22.08], [-8.712, 1.789, 22.49], [-13.682, 3.105, 22.579], [-18.403, 4.563, 22.439], [-3.748, 0.53, 22.399]]}, "structure_relaxed_in_r2scan": {"lattice_angstrom": [[0.0, 5.545, 0.0], [-19.603, 0.0, 0.0], [-8.9, 2.701, 39.999]], "species": ["Sn", "Sn", "Sn", "Sn", "Co", "Co", "Co", "Co", "Sn", "Sn", "Sn", "Sn", "Sn", "Sn", "Co", "Sn", "Co", "Sn", "Sn", "Sn", "Sn", "Si", "Si", "Si", "Ge", "Ge", "Si", "Ge", "Ge", "Si", "Ge", "Ge", "Ge", "Ge", "Si", "Si", "Si", "Ge", "Si", "Ge", "Si", "Si", "Si", "Si", "Si", "Ge", "Ge", "Ge", "Ge", "Ge", "Si", "Si", "Si", "Si", "Si", "Si", "Ge", "Ge", "Ge", "Ge", "Ge", "Si", "Si", "Si", "Si", "Si", "Ge", "Ge", "Ge", "Ge", "Ge", "Si", "Si", "Si", "Si", "Si", "Ge", "Ge", "Ge", "Ge", "Ge", "Si", "Si", "Si", "Si", "Si", "Ge", "Ge", "Ge", "Ge", "Ge", "Si", "Si", "Si", "Si", "Si", "Ge", "Ge", "Ge", "Ge", "Ge", "Si", "Si", "Si", "Si", "Si", "Ge", "Ge", "Ge", "Ge", "Ge", "Si", "Si", "Si", "Si", "Si", "Ge", "Ge", "Ge", "Ge", "Ge", "Ge", "Ge", "Ge", "Ge", "Ge", "Si", "Si", "Si", "Si", "Si", "Si", "Si", "Si", "Ge", "Ge", "Si", "Ge", "Si", "Ge", "Ge", "Ge", "Ge", "Ge", "Si", "Ge", "Si", "Si", "Si", "Sn", "Si", "Sn", "Ge", "Sn", "Sn", "Sn", "Co", "Co", "Sn", "Sn", "Sn", "Sn", "Sn", "Sn", "Sn", "Co", "Co", "Co", "Co", "Sn", "Sn", "Sn", "Sn", "Sn", "Sn", "Sn", "Sn", "Co", "Co", "Co", "Co", "Sn", "Sn", "Sn", "Sn", "Sn", "Sn", "Sn", "Sn", "Co", "Co", "Co", "Co", "Sn", "Sn", "Sn", "Sn", "Sn", "Sn", "Sn", "Sn", "Co", "Co", "Co", "Co", "Sn", "Sn", "Sn", "Sn"], "cartesian_positions_angstrom": [[-0.378, 1.899, -16.382], [-15.114, 0.698, -16.335], [-10.245, 4.755, -16.288], [-5.575, 3.117, -16.164], [-8.087, 3.384, -16.062], [-12.892, 4.849, -15.98], [-17.751, 0.453, -15.973], [-3.288, 1.83, -15.731], [-12.091, 2.294, -15.592], [-17.115, 3.482, -15.583], [-2.475, 4.786, -15.486], [-14.509, 3.701, -14.384], [-7.45, 5.105, -14.287], [-9.299, 1.897, -14.276], [-18.604, 2.028, -14.102], [-19.394, 4.946, -14.087], [-13.87, 1.205, -13.997], [-4.886, 0.953, -13.705], [-1.618, 2.014, -13.771], [-11.685, 5.548, -13.709], [-16.409, 0.778, -13.604], [-13.689, 2.407, -12.056], [-17.864, 2.687, -12.005], [-5.704, 2.744, -11.792], [-4.026, 4.479, -11.824], [-7.717, 4.102, -11.806], [-9.664, 2.722, -11.793], [-15.806, 4.051, -11.82], [-11.747, 3.882, -11.658], [-2.066, 3.123, -11.53], [0.013, 4.261, -11.514], [-17.602, 1.458, -9.888], [-13.73, 1.303, -9.873], [-9.749, 1.273, -9.88], [-7.735, 5.513, -9.848], [-15.71, 5.492, -9.86], [-11.751, 5.452, -9.841], [-5.849, 1.461, -9.762], [-3.937, 0.069, -9.729], [-2.017, 1.501, -9.739], [0.001, 0.182, -9.695], [-13.717, 2.74, -7.906], [-9.779, 2.721, -7.913], [-17.629, 2.806, -7.891], [-5.878, 2.807, -7.804], [-7.839, 4.159, -7.862], [-15.663, 4.157, -7.86], [-11.746, 4.114, -7.853], [-3.924, 4.197, -7.8], [-19.595, 4.212, -7.82], [-1.962, 2.84, -7.781], [-11.754, -0.018, -5.897], [-7.851, -0.006, -5.891], [-3.922, 0.028, -5.855], [0.018, 0.023, -5.858], [-15.672, 0.003, -5.895], [-13.712, 1.384, -5.906], [-9.801, 1.388, -5.9], [-5.891, 1.389, -5.873], [-1.951, 1.397, -5.867], [-17.629, 1.41, -5.91], [-9.802, 2.772, -3.921], [-5.881, 2.772, -3.921], [-1.96, 2.772, -3.921], [-17.643, 2.772, -3.921], [-13.722, 2.772, -3.921], [-11.762, 4.158, -3.921], [-7.841, 4.158, -3.921], [-3.921, 4.158, -3.921], [0.0, 4.158, -3.921], [-15.682, 4.158, -3.921], [-7.841, 0.0, -1.96], [-3.921, 0.0, -1.96], [0.0, 0.0, -1.96], [-15.682, 0.0, -1.96], [-11.762, 0.0, -1.96], [-9.802, 1.386, -1.96], [-5.881, 1.386, -1.96], [-1.96, 1.386, -1.96], [-17.643, 1.386, -1.96], [-13.722, 1.386, -1.96], [-5.881, 2.772, 0.0], [-1.96, 2.772, 0.0], [-17.643, 2.772, 0.0], [-13.722, 2.772, 0.0], [-9.802, 2.772, 0.0], [-7.841, 4.158, 0.0], [-3.921, 4.158, 0.0], [0.0, 4.158, 0.0], [-15.682, 4.158, 0.0], [-11.762, 4.158, 0.0], [-3.921, 0.0, 1.96], [0.0, 0.0, 1.96], [-15.682, 0.0, 1.96], [-11.762, 0.0, 1.96], [-7.841, 0.0, 1.96], [-5.881, 1.386, 1.96], [-1.96, 1.386, 1.96], [-17.643, 1.386, 1.96], [-13.722, 1.386, 1.96], [-9.802, 1.386, 1.96], [-1.96, 2.772, 3.921], [-17.643, 2.772, 3.921], [-13.722, 2.772, 3.921], [-9.802, 2.772, 3.921], [-5.881, 2.772, 3.921], [-3.921, 4.158, 3.921], [0.0, 4.158, 3.921], [-15.682, 4.158, 3.921], [-11.762, 4.158, 3.921], [-7.841, 4.158, 3.921], [-0.005, -0.013, 5.892], [-15.685, -0.0, 5.889], [-11.76, 0.032, 5.856], [-7.831, 0.011, 5.864], [-3.913, -0.01, 5.888], [-1.96, 1.385, 5.904], [-17.641, 1.377, 5.882], [-13.73, 1.401, 5.893], [-9.794, 1.403, 5.896], [-5.87, 1.395, 5.916], [-7.835, 4.17, 7.811], [-11.76, 4.209, 7.805], [0.001, 4.108, 7.835], [-3.906, 4.143, 7.846], [-15.689, 4.173, 7.868], [-13.715, 2.834, 7.834], [-9.81, 2.816, 7.855], [-17.641, 2.752, 7.847], [-5.864, 2.775, 7.912], [-1.957, 2.712, 7.921], [-7.839, 0.11, 9.68], [-11.794, 0.07, 9.745], [-15.627, 0.091, 9.785], [-17.649, 1.361, 9.807], [-13.704, 1.508, 9.814], [-3.919, 5.47, 9.841], [-9.832, 1.455, 9.845], [-19.564, 5.403, 9.838], [-1.906, 1.248, 9.88], [-5.861, 1.394, 9.917], [-3.919, 3.772, 11.542], [-7.814, 4.23, 11.544], [-11.818, 4.321, 11.728], [-9.834, 3.019, 11.723], [-0.104, 3.904, 11.751], [-17.68, 2.648, 11.838], [-13.56, 2.676, 11.969], [-6.024, 2.694, 11.993], [-15.893, 4.51, 12.117], [-1.98, 2.321, 12.04], [-12.322, 0.79, 13.538], [-17.182, 1.066, 13.563], [-7.631, 5.551, 13.807], [-3.005, 4.547, 13.844], [0.02, 5.486, 13.951], [-6.823, 2.416, 14.137], [-2.075, 1.41, 14.138], [-9.49, 2.428, 14.239], [-4.558, 1.506, 14.349], [-14.387, 3.987, 14.541], [-0.368, 2.856, 15.455], [-5.406, 4.198, 15.631], [-15.081, 1.393, 15.718], [-10.225, 5.413, 15.702], [-17.68, 1.304, 15.89], [-8.073, 3.999, 15.899], [-12.87, 5.559, 15.951], [-3.08, 2.982, 16.016], [-17.156, 4.052, 16.169], [-12.244, 2.698, 16.359], [-7.312, 1.458, 16.512], [-2.346, 0.17, 16.477], [-9.662, 2.863, 17.727], [-14.513, 4.294, 17.762], [-19.307, 0.15, 17.637], [-4.685, 1.58, 17.729], [-13.84, 1.516, 18.127], [-18.726, 2.874, 17.97], [-4.084, 4.384, 18.02], [-8.964, 0.142, 18.024], [-11.615, 0.152, 18.421], [-16.465, 1.547, 18.392], [-1.725, 3.007, 18.31], [-6.71, 4.352, 18.375], [-12.265, 3.004, 19.775], [-17.134, 4.41, 19.594], [-2.421, 0.3, 19.668], [-7.359, 1.65, 19.722], [-14.87, 3.022, 20.076], [-0.146, 4.464, 19.994], [-5.065, 0.313, 20.05], [-9.988, 1.634, 20.059], [-14.229, 0.334, 20.45], [-19.067, 1.682, 20.341], [-4.366, 3.116, 20.356], [-9.345, 4.451, 20.392], [-6.698, 4.54, 21.722], [-11.674, 0.346, 21.864], [-16.51, 1.914, 21.84], [-1.735, 3.239, 21.737], [-10.968, 3.162, 22.128], [-15.865, 4.582, 21.91], [-1.137, 0.419, 21.994], [-6.066, 1.8, 22.018], [-8.749, 1.757, 22.445], [-13.682, 3.092, 22.548], [-18.423, 4.559, 22.412], [-3.782, 0.503, 22.38]]}}], "run_times": ["structure search with the learned potential PET-MAD, 4 runs (138 to 221 atoms): 606 to 929 s each on 16 vCPUs (AMD EPYC).", "r²SCAN relaxation in our DFT code, 3 runs (209 to 221 atoms): 232 to 863 s each on 60 vCPUs (Intel Xeon).", "r²SCAN single point in our DFT code (211 atoms): 2,184 s on 60 vCPUs (Intel Xeon).", "r²SCAN single point in our DFT code, 2 runs (209 to 221 atoms): 295 to 431 s each on 60 vCPUs (AMD EPYC).", "r²SCAN relaxation in our DFT code (138 atoms): 138 s on 16 vCPUs (AMD EPYC).", "r²SCAN single point in our DFT code (138 atoms): 154 s on 16 vCPUs (AMD EPYC)."]}